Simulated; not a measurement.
{"formula": "Ru2Sn3", "space_group": "P-4c2", "property": "Mössbauer parameters", "of": {"nucleus": "119Sn"}, "method": {"name": "r²SCAN", "program": "dft", "known_error": "In our tests its isomer shifts missed 27 measured ones by 0.12 mm/s on average, and its splittings were typically a quarter off, and too large for tin(II)."}, "notes": ["The parameters are for atoms at rest. The splitting has the sign of eQVzz, for the excited nucleus's tabulated quadrupole moment Q of −132 mb (Stone, IAEA, INDC(NDS)-0833, 2021). A site's number counts its element's sites in the structure's order.", "The isomer shift is against CaSnO₃ or SnO₂, from the density at the nucleus by a straight line that is fitted to measured shifts. How well it ranks similar crystals hasn't been tested.", "Spin–orbit coupling is left out, which can move the gradients at and beside Sn. In our tests it moved some heavy elements' by next to nothing, and Bi's in Bi₂Se₃ by over half.", "Where the asymmetry is near 1, the signs and Vzz's axis say little."], "caution": "The crystal's structure or ground state is in some doubt; see the notes after the results.", "values": {"sites": {"Sn1": {"isomer_shift_mm_per_s": 1.83, "quadrupole_splitting_mm_per_s": 1.98, "Vzz_1e21_V_per_m2": -22.9, "asymmetry": 0.5, "Vzz_axis": "at 14° to its shortest bond (to Ru)"}, "Sn2": {"isomer_shift_mm_per_s": 1.96, "quadrupole_splitting_mm_per_s": -2.7, "Vzz_1e21_V_per_m2": 29.4, "asymmetry": 0.82, "Vzz_axis": "at 87° to its shortest bond (to Ru)"}}, "mean_isomer_shift_mm_per_s": 1.92}, "structure": {"cell": {"a": 6.196, "c": 9.973}, "sites": [["Ru", "2a", 0, 0, 0.25], ["Ru", "2d", 0.5, 0.5, 0], ["Ru", "4i", 0, 0.5, 0.1238], ["Sn", "4e", 0.3205, 0.3205, 0.25], ["Sn", "8j", 0.1582, 0.2782, 0.9159]], "relaxed_in": "r²SCAN", "starting_structure": "a measured one from the Crystallography Open Database"}, "ground_state": {"method": "r²SCAN", "program": "dft", "energy_above_hull_meV_per_atom": 0, "magnetic_order": "none"}, "notes_on_the_results": {"notes": ["By Löwdin's projections, Sn1's valence shell holds 1.36 s and 2.55 p electrons, of which the p orbital along the axis of Vzz holds 0.96 electrons, and the two across it 0.79 each on average; Sn2's valence shell holds 1.39 s and 2.48 p electrons, of which the p orbital along the axis of Vzz holds 0.67 electrons, and the two across it 0.90 each on average. These counts move charge from anions to cations, so they compare only between sites with like neighbours, and to about 0.03 electron. They can explain a change of tens of percent in a gradient, but no smaller one. In a few test crystals an s electron was worth about +3.6 mm/s of shift, and a p electron −0.4.", "The remaining notes are on the crystal's structure and ground state.", "The ground state's bands, in r²SCAN, touch or overlap only slightly, and that functional can close a real gap.", "Spin–orbit coupling takes the ground state's density of states at the Fermi level from 0.04 to 0.00 per eV per atom."]}, "run_times": {"this_property": ["r²SCAN single point with electric field gradients, 2 runs (20 atoms): 16 s (256 k-points) and 26 s (512 k-points) on 16 vCPUs (AMD EPYC).", "r²SCAN single point (20 atoms, 256 k-points): 22 s on 16 vCPUs (AMD EPYC).", "Together these used 17 vCPU-minutes."]}}